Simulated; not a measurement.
{"title": "A matched pair for the selective deposition of Ru: Ru(EtCp)₂, with aniline as the inhibitor, on Ru(0001) and on fluorinated HfO₂", "precursor": "Ru(EtCp)₂ [bis(ethylcyclopentadienyl)ruthenium]", "inhibitor": "aniline", "co-reactant": "H₂ [hydrogen]", "series": ["Selective deposition: Ru(EtCp)₂ [bis(ethylcyclopentadienyl)ruthenium], after aniline, on two surfaces. The first is bare Ru(0001), and the second is each member in turn"], "method": "Plane-wave PAW DFT, on periodic slabs. Learned potentials quenched any glass and proposed the poses and paths, and r²SCAN+rVV10 refined the lowest, so it gives the structures, bond lengths and charges. The other functionals' energies are single points on those structures, with hybrids only where the slab has a gap. A lower pose or path may exist, and only a few sorts of first reaction were searched. On a layer those were up to three sorts at what is left of the surface, and one attack on the inhibitor.", "known_errors": "Such calculations failed our test of whether they predict a measured selectivity. A kinetic rule, which we fixed beforehand, turned their energies into a call of growth on one surface, on the other, or with no selectivity. It was right for 22 of 50 published cases (44%), where always saying “no selectivity” is right for 25. Of the 25 selective cases it got 6 and had 3 backwards, and it called 9 of the other 25 selective. Where all the functionals agreed it was right for 19 of 38. On 24 further cases it got 11, as does that same guess. This tests the slabs, the energies and that rule together, and says nothing of any one energy's accuracy. The simpler comparisons of rates that are given here weren't tested themselves, and neither they nor the methods' agreement should be read as a forecast of whether or where a film grows. Each surface is one small, ideal patch, which is taken to stay as it is. A rate is that of the most reactive site that was found, however scarce, so a face with few such sites can seem as reactive as one with many. Steps, grain boundaries, dirt, later reactions, the precursor's decomposition in the gas and the growth of nuclei are left out, so a ratio of first steps' rates isn't a film's selectivity. This method's transition states missed our check against measurements: r²SCAN+rVV10 put 18 of 19, mostly of small molecules on silicon and metals, lower against the gas than experiments do, and was off by 0.38 eV on average (76% of their mean size, or 3.7 decades in a rate at 250 °C), and rev-vdW-DF2 by 0.30 eV (59%). A second check judged r²SCAN+rVV10's mean errors by pass marks that we fixed beforehand. Its measurements are mostly of small molecules, and its desorptions mostly of weakly bound ones, near 200 K. The 55 free-energy barriers to desorption from metals were 22% off, mostly too high, which passes, but is no better than guessing one value for all (rev-vdW-DF2 was 30% off, mostly too low, and misses). Without Au and Ag r²SCAN+rVV10's error is 32%, which would miss. The 31 on bare oxides and graphite were 18% off, which passes (rev-vdW-DF2 was 29% off, and misses). The 20 prefactors of desorption were 1.5 decades off, mostly too high, which only just passes, but is no better than guessing one value for all. The 16 free-energy barriers to a first reaction on metals were 26% off, mostly too low, which misses (rev-vdW-DF2 was 26% off, mostly too low, and misses). The 14 free-energy barriers to a layer's decomposition on metals were 51% off, mostly too high, which misses, and is no better than guessing one value for all (rev-vdW-DF2 was 50% off, and misses). The worst was four times too high, in a perfect layer that left its fragments no free site, and 3 more layers gave no value. The 10 chances that a precursor reacts at a collision were 4.2 decades off, too high in 8, which misses, and is no better than guessing one value for all (rev-vdW-DF2 was 4.0 decades off, too high in 8, and misses). About half of those references are our estimates from the dose that saturates a face, whereas the calculation is for its best site. The 12 chances that H₂ or CH₄ reacts at a collision with a metal were 1.6 decades off, too high in 12, which passes (rev-vdW-DF2 was 1.0 decades off, too high in 10, and passes). The 43 full layers' densities were 27% off, which misses. On metals the outcome was right for 42 of 43 molecules that react on heating, and 18 of 27 that leave whole, which misses. Another 5 of its slowest cases hadn't ended. No rate was checked for a precursor of Mo, Ru or Hf, on a native oxide, or for any precursor on a layer. The fluorinated HfO₂ slab isn't in its lowest form. The values here count from the slab as it was prepared, unless they say otherwise.", "definitions": "Energies are electronic ones, in eV, with no zero-point term. A binding energy, a top and a reaction energy count from the surface and the molecule apart, and are negative where they lie lower. A reaction's top is its highest saddle, or what stands in for one, and its products may lie higher still. Its barrier is that top above the whole molecule's bound state, as it's given. No barrier was searched between that state and the gas or a path's start, so the desorption barrier is taken as the binding's size. A reaction's values are those of the site where its path was followed, and its product may lie lower at another. A table of the fastest reaction's rates takes each method's own fastest at each temperature. But on a layer each reaction's way in from the gas was followed too, and gives the top where it's the harder step. A layer's loss counts from the intact layer, with any co-reactant apart. It's that of one of the better-held molecules, so a weaker one may go sooner, and the last ones later. A method that has no value for it is given r²SCAN+rVV10's in the fates. Those and the uptakes are a freshly dosed layer's, before any co-reactant. A star marks what is bound to the surface, and ·H a molecule or ligand that has taken up a hydrogen.", "rates": {"about": "Rates are by transition-state theory, from each named method's energies on r²SCAN+rVV10's structures, with a value for each temperature. The spread is the range of the methods' logarithms. rev-vdW-DF2 and optB88-vdW are close kin, so their agreement shows little. Gases are ideal, with their translation, rigid rotation, symmetry number and spin. Calculated vibrations are r²SCAN+rVV10's harmonic ones, of the whole molecule and of the surface's light atoms that it engages. A small imaginary one counts as real, and any under 50 cm⁻¹ is raised to that. Estimated vibrations come from a rule of ours, which turns a gas's rigid motions into soft vibrations and is fitted to calculated ones, so their prefactors are only typical ones. On 919 calculated states, most of them outside that fit, it misses the free energy's thermal part by 12% on average (about 13-fold in a rate at 280 °C), and by far more with bulky ligands, so it's shifted to match a like calculated state where there is one. For a bulky precursor that is bonded or reacting on an insulator's layer, that shift instead comes from fits of ours to how tightly its structure is held, made on about 4,000 calculated states. With each face left out in turn, they miss those states' thermal part by 5% on average (about threefold in a rate at 250 °C). They're less sure in the most crowded states, and at a top that is no saddle. On a conductor's layer the same fits are used, and are less sure, since they were made on insulators. They're corrected there by half of their mean miss on the clean face, for that precursor or else for others. Every site is taken to cover 0.2 nm², to match the calculated one, to ignore its neighbours and to trap each molecule that strikes it while it's empty. Desorption follows from that by detailed balance. “At once” marks a constant over kT/h, about 10¹³ s⁻¹, where this theory fails and no spread is given. A reaction's rate is how fast an unreacted site is converted for good, if that were its only reaction. A product can fall back until its by-product leaves, or until a further step uses it up, which is assumed to take a second. Only the time that a site spends unreacted is counted, so a rate can exceed that step's. A layer's group that leaves as a molecule counts as lost only once it's in the gas. An H atom that splits off an arriving molecule on a metal is assumed not to return. The rate includes the wait for a molecule, so it can't exceed the collisions, and methods that all reach that limit may still differ on the barrier. Tunnelling, other conformers and a weakly bound molecule's free gliding are left out, so the spread isn't the whole error. These are single steps on an ideal face, and not rates of growth.", "celsius": [150, 250, 350], "pressures_Pa": {"precursor": 10, "inhibitor": 100, "co-reactant": 100}}, "surfaces": {"Ru(0001)": {"is": "bare Ru(0001)", "work_function_eV": {"r²SCAN+rVV10": 5.15}}, "fluorinated HfO₂": {"is": "amorphous HfO₂ with 6.7 F per nm²", "note": "This is one patch of 1.2 nm² of one glass, whose sites differ from each other and from other patches'.", "slab's_band_edges_from_the_vacuum_eV": {"r²SCAN+rVV10": {"highest_filled": -7.09, "lowest_empty": -2.74}, "HSE06-D3(BJ)": {"highest_filled": -7.78, "lowest_empty": -2.34}}}}, "precursor_on_the_clean_surfaces": {"Ru(0001)": {"cell": "1.01 nm², 64 atoms before the gas, 3×3 k-points and 510 eV", "doubts": ["Some of these results are doubtful; see the notes after them."], "whole_molecule": {"held_by": "3 bonds between its Ru and the face's Ru and 5 bonds between its C and the face's Ru", "shortest_distances_Å": {"its Ru to the face's Ru": 2.56, "its C to the face's Ru": 2.14}, "its_most_stretched_bond": "Ru–C, by 114%", "bader_charge_of_the_bound_molecule_e": -0.38, "binding_energy_eV": {"r²SCAN+rVV10": -3.15, "rev-vdW-DF2": -2.7, "optB88-vdW": -2.62, "spread": "0.53 eV (17%)"}, "vibrations": "calculated", "desorption": {"log10_prefactor_per_second_at_250_C": 18.1, "log10_rate_constant_per_second": {"r²SCAN+rVV10": [-20.3, -13.0, -8.0], "rev-vdW-DF2": [-15.0, -8.6, -4.3], "optB88-vdW": [-14.0, -7.9, -3.7], "spread": [6.3, 5.1, 4.3]}}}, "fastest_reaction_by_r²SCAN+rVV10_at_250_C": {"equation": "Ru(EtCp)₂ → C₁₄H₁₇Ru* + H*, by C–H scission", "doubts": ["Its top is the highest structure on the lowest way through all that DFT's search calculated, and may be no true saddle.", "Some of these results are doubtful; see the notes after them."], "sort": "scission of one of its C–H bonds", "lengths_at_its_top_Å": {"C–H, parting": 1.44}, "bader_charge_of_the_gas's_atoms_at_its_end_e": -0.59, "vibrations": "calculated", "log10_prefactor_per_second_at_250_C": 13.0, "notes_on_the_results": {"doubts": ["An approximate top stands in for its transition state, so its rate is rough.", "On its path the molecule comes near its periodic image, so the values include that contact."]}}, "other_reactions": [{"equation": "Ru(EtCp)₂ → Ru(EtCp)* + EtCp*", "no_result": "DFT followed it, but its top, its product or its rate was unsound, so its values are left out. As calculated it wasn't clearly faster than those that are given, though it might be."}], "notes_on_the_results": {"doubts": ["The bound molecule comes within 2.3 Å of its periodic image, so its energy includes that contact.", "The bound molecule has a bond far longer than in the gas (Ru–C, by 114%), so it's only loosely called whole. Its binding, and the barriers that count from it, are those of a molecule that has already opened or partly come apart."]}}}, "inhibitor_on_the_clean_surfaces": {"Ru(0001)": {"cell": "1.01 nm², 64 atoms before the gas, 3×3 k-points and 510 eV", "whole_molecule": {"held_by": "3 bonds between its C and the face's Ru and 1 bond between its N and the face's Ru", "shortest_distances_Å": {"its C to the face's Ru": 2.15, "its N to the face's Ru": 2.21}, "its_most_stretched_bond": "C–C, by 4%", "bader_charge_of_the_bound_molecule_e": -0.29, "binding_energy_eV": {"r²SCAN+rVV10": -3.48, "rev-vdW-DF2": -3.03, "optB88-vdW": -2.75, "spread": "0.73 eV (21%)"}, "vibrations": "calculated", "desorption": {"log10_prefactor_per_second_at_250_C": 19.0, "log10_rate_constant_per_second": {"r²SCAN+rVV10": [-22.2, -14.3, -8.9], "rev-vdW-DF2": [-16.8, -10.0, -5.3], "optB88-vdW": [-13.5, -7.2, -3.0], "spread": [8.7, 7.1, 5.9]}}}, "fastest_reaction_by_r²SCAN+rVV10_at_250_C": {"equation": "aniline → NHPh* + H*, by N–H scission", "doubts": ["Some of these results are doubtful; see the notes after them."], "sort": "scission of its N–H bond", "lengths_at_its_top_Å": {"N–H, parting": 1.45}, "bader_charge_of_the_gas's_atoms_at_its_end_e": -1.01, "reaction_energy_eV": {"r²SCAN+rVV10": -3.47, "rev-vdW-DF2": -3.03, "optB88-vdW": -2.73, "spread": "0.74 eV (21%)"}, "vibrations": "calculated and estimated", "log10_prefactor_per_second_at_250_C": 13.3, "notes_on_the_results": {"doubts": ["By r²SCAN+rVV10 at 250 °C its H could return within a second, so its rate holds only if that H is carried off.", "Its reaction energy is that of a lower form of the product, to which no way was calculated."]}}, "other_reactions": [{"equation": "aniline → C₆H₆N* + H*, by C–H scission", "r²SCAN+rVV10": {"reaction_energy_eV": -3.14}}]}, "fluorinated HfO₂": {"cell": "1.19 nm², 97 atoms before the gas, 1×1 k-points and 570 eV", "doubts": ["Some of these results are doubtful; see the notes after them."], "whole_molecule": {"held_by": "1 bond between its N and the face's Hf and 1 hydrogen bond between its H and the face's F", "shortest_distances_Å": {"its N to the face's Hf": 2.37}, "its_most_stretched_bond": "N–C, by 4%", "bader_charge_of_the_bound_molecule_e": 0.12, "binding_energy_eV": {"r²SCAN+rVV10": -1.55, "rev-vdW-DF2": -1.36, "optB88-vdW": -1.51, "HSE06-D3(BJ)": -1.63, "ωB97M-V": -1.56, "spread": "0.27 eV (17%)"}, "vibrations": "calculated", "desorption": {"log10_prefactor_per_second_at_250_C": 17.5, "log10_rate_constant_per_second": {"r²SCAN+rVV10": [0.7, 3.9, 6.1], "rev-vdW-DF2": [3.0, 5.8, 7.6], "optB88-vdW": [1.2, 4.3, 6.4], "HSE06-D3(BJ)": [-0.3, 3.1, 5.4], "ωB97M-V": [0.6, 3.8, 6.0], "spread": [3.3, 2.7, 2.2]}}}, "fastest_reaction_by_r²SCAN+rVV10_at_250_C": {"equation": "F* + aniline → NHPh* + HF", "sort": "condensation of its N–H with the face's F", "lengths_at_its_top_Å": {"H–N, parting": 2.26, "H–F, forming": 0.94, "N–Hf, forming": 2.46}, "reaction_energy_with_the_by_product_in_the_gas_eV": {"r²SCAN+rVV10": 0.96, "rev-vdW-DF2": 1.16, "optB88-vdW": 1.08, "HSE06-D3(BJ)": 0.81, "ωB97M-V": 0.81, "spread": "0.35 eV (36%)"}, "desorption_barrier_of_the_by_product_eV": {"r²SCAN+rVV10": 1.16, "rev-vdW-DF2": 1.05, "optB88-vdW": 1.1, "HSE06-D3(BJ)": 1.02, "ωB97M-V": 1.08, "spread": "0.14 eV (12%)"}, "vibrations": "calculated", "log10_prefactor_per_second_at_250_C": 12.5}, "other_reactions": [{"equation": "aniline → NHPh* + H*, by N–H scission", "r²SCAN+rVV10": {"reaction_energy_eV": -0.48}, "notes_on_the_results": {"doubts": ["At 250 °C its product mostly falls back."]}}], "notes_on_the_results": {"doubts": ["The face has rearranged under the bound molecule, in that 1 of its Hf–F bonds parted. The binding includes that, and no barrier to it was searched for."]}}}, "inhibitor_layers": {"Ru(0001)": {"form": "a layer of C₆H₆N from aniline, held by N–Ru and C–Ru bonds (aniline → C₆H₆N* + ½ H₂)", "molecules_in_the_cell": 3, "molecules_per_nm2": 1.9, "height_Å": 2.6, "bonds_to_the_face": {"N–Ru": {"for_each_molecule": 1.0, "mean_Å": 2.14}, "C–Ru": {"for_each_molecule": 4.7, "mean_Å": 2.28}}, "share_of_the_face_hidden_from_above": 0.74, "widest_opening_from_above_Å": 3.6, "widest_opening_with_one_missing_Å": 6.8, "energy_of_adding_the_first_eV": {"r²SCAN+rVV10": -2.85, "rev-vdW-DF2": -2.47, "optB88-vdW": -2.26, "spread": "0.59 eV (21%)"}, "loss_by_H₂": {"equation": "C₆H₆N* + H₂ → aniline + H*", "doubts": ["Some of these results are doubtful; see the notes after them."], "top_eV": {"rev-vdW-DF2": -0.07, "optB88-vdW": 0.04}, "note": "In r²SCAN+rVV10 its top is crossed far faster than this, and the rate is set by the escape of what leaves.", "reaction_energy_with_the_by_product_adsorbed_eV": {"rev-vdW-DF2": -0.86, "optB88-vdW": -0.77}, "reaction_energy_with_the_by_product_in_the_gas_eV": {"r²SCAN+rVV10": 1.84, "rev-vdW-DF2": 1.58, "optB88-vdW": 1.45, "spread": "0.39 eV (21%)"}, "vibrations": "calculated", "log10_rate_per_molecule_per_second": {"r²SCAN+rVV10": [-14.5, -9.3, -6.3], "rev-vdW-DF2": [-10.7, -6.8, -4.2], "optB88-vdW": [-9.2, -5.6, -3.2], "spread": [5.3, 3.7, 3.1]}, "notes_on_the_results": {"doubts": ["The layer is crowded, in that its weakest molecule gains 0.5 eV less than a lone one in r²SCAN+rVV10. Any one molecule's loss can relieve that, so a fast loss may only thin the layer."]}}}, "fluorinated HfO₂": {"form": "a layer of whole aniline molecules (aniline → aniline*)", "molecules_in_the_cell": 4, "molecules_per_nm2": 3.3, "height_Å": 3.8, "bonds_to_the_face": {"N–Hf": {"for_each_molecule": 1.0, "mean_Å": 2.47}}, "share_of_the_face_hidden_from_above": 0.93, "widest_opening_from_above_Å": 1.8, "widest_opening_with_one_missing_Å": 3.7, "energy_of_adding_the_first_eV": {"r²SCAN+rVV10": -1.55, "rev-vdW-DF2": -1.36, "optB88-vdW": -1.51, "HSE06-D3(BJ)": -1.63, "ωB97M-V": -1.56, "spread": "0.27 eV (17%)"}}}, "precursor_on_a_full_layer": {"Ru(0001)": {"cell": "1.57 nm², with 139 atoms in the slab and its layer, 2×2 k-points and a cutoff of 510 eV", "not_searched": ["No further reaction was searched, since in the learned potential the precursor reacts freely with the face itself."], "whole_molecule": {"held_by": "no bond or hydrogen bond, going by distances", "shortest_distances_Å": {"its H to the face's Ru": 2.76}, "height_of_its_Ru_above_the_undisturbed_layer's_highest_heavy_atom_Å": 3.2, "bader_charge_of_the_bound_molecule_e": -0.05, "binding_energy_eV": {"r²SCAN+rVV10": -1.04, "rev-vdW-DF2": -0.87, "optB88-vdW": -1.16, "spread": "0.29 eV (28%)"}, "vibrations": "estimated", "desorption": {"log10_prefactor_per_second_at_250_C": 18.2, "log10_rate_constant_per_second": {"r²SCAN+rVV10": [7.2, 9.3, 10.8], "rev-vdW-DF2": [9.2, 11.0, 12.1], "optB88-vdW": [5.8, 8.2, 9.8], "spread": [3.4, 2.8, 2.3]}}}, "fastest_reaction_by_r²SCAN+rVV10_at_250_C": {"equation": "Ru(EtCp)₂ → C₁₄H₁₇Ru* + H*, by C–H scission", "doubts": ["Some of these results are doubtful; see the notes after them."], "sort": "scission of one of its C–H bonds", "lengths_at_its_top_Å": {"C–H, parting": 1.45}, "barrier_eV": {"r²SCAN+rVV10": 0.27, "rev-vdW-DF2": 0.42, "optB88-vdW": 0.59, "spread": "0.32 eV (119%)"}, "top_eV": {"r²SCAN+rVV10": -0.77, "rev-vdW-DF2": -0.44, "optB88-vdW": -0.57, "spread": "0.33 eV (43%)"}, "reaction_energy_eV": {"r²SCAN+rVV10": -1.58, "rev-vdW-DF2": -1.19, "optB88-vdW": -1.29, "spread": "0.39 eV (25%)"}, "vibrations": "estimated", "log10_prefactor_per_second_at_250_C": 12.8, "notes_on_the_results": {"doubts": ["By r²SCAN+rVV10 at 250 °C its H could return within a second, so its rate holds only if that H is carried off."]}}, "log10_rate_of_the_fastest_reaction_per_site_per_second": {"r²SCAN+rVV10": [4.2, 4.1, 4.1], "rev-vdW-DF2": [4.1, 3.7, 3.0], "optB88-vdW": [4.2, 4.1, 3.8], "spread": [0.1, 0.4, 1.1]}}, "fluorinated HfO₂": {"note": "These take the layer as given, though r²SCAN+rVV10 doesn't show it to stay at 150 or 250 or 350 °C.", "cell": "1.19 nm², with 153 atoms in the slab and its layer, 1×1 k-points and a cutoff of 570 eV", "whole_molecule": {"held_by": "no bond or hydrogen bond, going by distances", "shortest_distances_Å": {"its H to the face's F": 2.24}, "height_of_its_Ru_above_the_undisturbed_layer's_highest_heavy_atom_Å": 1.9, "bader_charge_of_the_bound_molecule_e": 0.0, "binding_energy_eV": {"r²SCAN+rVV10": -0.85, "rev-vdW-DF2": -0.75, "optB88-vdW": -1.08, "HSE06-D3(BJ)": -0.89, "spread": "0.33 eV (39%)"}, "vibrations": "estimated", "desorption": {"log10_prefactor_per_second_at_250_C": 18.2, "log10_rate_constant_per_second": {"r²SCAN+rVV10": [9.4, 11.1, 12.2], "rev-vdW-DF2": [10.6, 12.1, 13.1], "optB88-vdW": [6.7, 8.9, 10.4], "HSE06-D3(BJ)": [8.9, 10.7, 11.9], "spread": [3.9, 3.2, 2.7]}}}, "fastest_reaction_by_r²SCAN+rVV10_at_250_C": {"equation": "[C₆H₆N]H* + Ru(EtCp)₂ → [C₆H₆N]Ru(EtCp)* + EtCpH, where the inhibitor's group is in square brackets", "doubts": ["Its way in between the inhibitors wasn't followed all the way from the gas, and may have a higher point.", "Some of these results are doubtful; see the notes after them."], "sort": "an attack at the inhibitor's own N–H", "lengths_at_its_top_Å": {"N–H, parting": 1.55, "H–C, forming": 2.08, "Ru–N, forming": 2.52}, "barrier_eV": {"r²SCAN+rVV10": 4.47, "rev-vdW-DF2": 4.32, "optB88-vdW": 4.21, "HSE06-D3(BJ)": 4.8, "spread": "0.59 eV (13%)"}, "top_eV": {"r²SCAN+rVV10": 3.62, "rev-vdW-DF2": 3.57, "optB88-vdW": 3.13, "HSE06-D3(BJ)": 3.9, "spread": "0.77 eV (21%)"}, "reaction_energy_with_the_by_product_in_the_gas_eV": {"r²SCAN+rVV10": 2.83, "rev-vdW-DF2": 2.81, "optB88-vdW": 2.6, "HSE06-D3(BJ)": 2.91, "spread": "0.31 eV (11%)"}, "vibrations": "estimated", "log10_prefactor_per_second_at_250_C": 13.1, "notes_on_the_results": {"doubts": ["Other bonds changed too, or an inhibitor was pushed up, and the energies include that."]}}, "log10_rate_of_the_fastest_reaction_per_site_per_second": {"r²SCAN+rVV10": [-43.6, -35.5, -30.0], "rev-vdW-DF2": [-43.0, -35.0, -29.6], "optB88-vdW": [-37.8, -30.9, -26.1], "HSE06-D3(BJ)": [-47.0, -38.3, -32.3], "spread": [9.2, 7.4, 6.2]}}}, "precursor_on_a_layer_with_one_molecule_missing": {"Ru(0001)": {"cell": "1.57 nm², with 126 atoms in the slab and its layer, 2×2 k-points and a cutoff of 510 eV", "not_searched": ["No further reaction was searched, since in the learned potential the precursor reacts freely with the face itself."], "whole_molecule": {"held_by": "bonding of its Ru to the face's Ru and bonding of its C to the face's Ru", "shortest_distances_Å": {"its C to the face's Ru": 2.17, "its Ru to the face's Ru": 2.52}, "height_of_its_Ru_above_the_undisturbed_layer's_highest_heavy_atom_Å": 0.0, "bader_charge_of_the_bound_molecule_e": -0.59, "binding_energy_eV": {"r²SCAN+rVV10": -1.99, "rev-vdW-DF2": -1.62, "optB88-vdW": -1.64, "spread": "0.37 eV (19%)"}, "vibrations": "estimated", "desorption": {"log10_prefactor_per_second_at_250_C": 19.0, "log10_rate_constant_per_second": {"r²SCAN+rVV10": [-4.4, 0.1, 3.1], "rev-vdW-DF2": [0.0, 3.7, 6.1], "optB88-vdW": [-0.2, 3.5, 6.0], "spread": [4.4, 3.6, 3.0]}}}, "fastest_reaction_by_r²SCAN+rVV10_at_250_C": {"equation": "Ru(EtCp)₂ → C₁₄H₁₇Ru* + H*, by C–H scission", "sort": "scission of one of its C–H bonds", "lengths_at_its_top_Å": {"C–H, parting": 1.45}, "barrier_eV": {"r²SCAN+rVV10": 0.37, "rev-vdW-DF2": 0.4, "optB88-vdW": 0.53, "spread": "0.16 eV (43%)"}, "top_eV": {"r²SCAN+rVV10": -1.63, "rev-vdW-DF2": -1.22, "optB88-vdW": -1.11, "spread": "0.52 eV (32%)"}, "reaction_energy_eV": {"r²SCAN+rVV10": -2.4, "rev-vdW-DF2": -1.94, "optB88-vdW": -1.83, "spread": "0.57 eV (24%)"}, "vibrations": "estimated", "log10_prefactor_per_second_at_250_C": 12.6}, "log10_rate_of_the_fastest_reaction_per_site_per_second": {"r²SCAN+rVV10": [4.2, 4.1, 4.1], "rev-vdW-DF2": [4.2, 4.1, 4.1], "optB88-vdW": [4.2, 4.1, 4.1], "spread": [0.0, 0.0, 0.0]}}, "fluorinated HfO₂": {"note": "These take the layer as given, though r²SCAN+rVV10 doesn't show it to stay at 150 or 250 or 350 °C.", "cell": "1.19 nm², with 139 atoms in the slab and its layer, 1×1 k-points and a cutoff of 570 eV", "not_searched": ["The products of scission of its Ru–EtCp bond didn't keep their bonds as DFT relaxed them."], "whole_molecule": {"held_by": "no bond or hydrogen bond, going by distances", "shortest_distances_Å": {"its H to the face's F": 2.2}, "height_of_its_Ru_above_the_undisturbed_layer's_highest_heavy_atom_Å": 0.1, "bader_charge_of_the_bound_molecule_e": 0.03, "binding_energy_eV": {"r²SCAN+rVV10": -1.1, "rev-vdW-DF2": -0.97, "optB88-vdW": -1.37, "HSE06-D3(BJ)": -1.23, "ωB97M-V": -1.23, "spread": "0.40 eV (36%)"}, "vibrations": "estimated", "desorption": {"log10_prefactor_per_second_at_250_C": 18.2, "log10_rate_constant_per_second": {"r²SCAN+rVV10": [6.5, 8.8, 10.3], "rev-vdW-DF2": [8.0, 10.0, 11.3], "optB88-vdW": [3.3, 6.2, 8.1], "HSE06-D3(BJ)": [4.9, 7.5, 9.2], "ωB97M-V": [4.9, 7.4, 9.2], "spread": [4.7, 3.8, 3.2]}}}, "fastest_reaction_by_r²SCAN+rVV10_at_250_C": {"equation": "[C₆H₆N]H* + Ru(EtCp)₂ → [C₆H₆N]Ru(EtCp)* + EtCpH, where the inhibitor's group is in square brackets", "doubts": ["Some of these results are doubtful; see the notes after them."], "sort": "an attack at the inhibitor's own N–H", "lengths_at_its_top_Å": {"N–H, parting": 1.35, "H–C, forming": 1.36, "Ru–N, forming": 2.15}, "barrier_eV": {"r²SCAN+rVV10": 3.17, "rev-vdW-DF2": 3.04, "optB88-vdW": 3.03, "HSE06-D3(BJ)": 3.44, "ωB97M-V": 3.65, "spread": "0.62 eV (20%)"}, "top_eV": {"r²SCAN+rVV10": 2.07, "rev-vdW-DF2": 2.07, "optB88-vdW": 1.67, "HSE06-D3(BJ)": 2.22, "ωB97M-V": 2.42, "spread": "0.75 eV (36%)"}, "reaction_energy_with_the_by_product_in_the_gas_eV": {"r²SCAN+rVV10": 2.07, "rev-vdW-DF2": 2.05, "optB88-vdW": 1.83, "HSE06-D3(BJ)": 2.11, "ωB97M-V": 2.16, "spread": "0.33 eV (16%)"}, "desorption_barrier_of_the_by_product_eV": {"r²SCAN+rVV10": 0.95, "rev-vdW-DF2": 0.85, "optB88-vdW": 1.08, "HSE06-D3(BJ)": 0.82, "ωB97M-V": 0.9, "spread": "0.26 eV (27%)"}, "vibrations": "estimated", "log10_prefactor_per_second_at_250_C": 12.1, "notes_on_the_results": {"doubts": ["Its saddle wasn't followed down to the reactants and the products.", "Other bonds changed too, or an inhibitor was pushed up, and the energies include that."]}}, "log10_rate_of_the_fastest_reaction_per_site_per_second": {"r²SCAN+rVV10": [-26.4, -21.8, -18.6], "rev-vdW-DF2": [-26.3, -21.7, -18.6], "optB88-vdW": [-22.4, -17.9, -15.3], "HSE06-D3(BJ)": [-28.1, -23.2, -19.8], "ωB97M-V": [-30.5, -25.1, -21.4], "spread": [8.1, 7.2, 6.1]}}}, "run_times": {"about": "Measured hours of all the calculations that this pair draws on, most of which other records share. A card is a GPU.", "programs": ["dft", "dft", "PET-MAD-S 1.6.0", "dft-python", "simple-dftd3 1.7"], "r²SCAN+rVV10": {"core_hours": 1991.56, "card_hours": 0.26}, "rev-vdW-DF2": {"core_hours": 165.42}, "optB88-vdW": {"core_hours": 167.32}, "HSE06-D3(BJ)": {"core_hours": 202.88, "card_hours": 0.01}, "ωB97M-V": {"core_hours": 356.81, "card_hours": 0.01}, "searches, and other runs": {"core_hours": 595.84, "card_hours": 0.3}}}